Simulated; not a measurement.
{"formula": "Ba2VS4", "space_group": "P2_1/m", "property": "infrared spectrum", "method": {"name": "r²SCAN+U+rVV10 (U = 1 eV on V), from the harmonic vibrations at Γ and the Born charges, with those charges from Berry phases, and with the electronic permittivity in HSE06", "program": "dft", "known_error": "In our tests of r²SCAN on 200 measured infrared and Raman lines of 41 crystals, half of the frequencies were within 1.6% and nine in ten within 7%, soft ones worst, but no intensity was compared with a measurement; none of those tests was on a magnet or was in r²SCAN+U+rVV10."}, "notes": ["By symmetry, the optical modes are 42Ag, seen in Raman spectra alone; and 39Au, seen in infrared spectra alone.", "Only a few kinds of bond are examined in naming a mode's motion, so it may also stretch others.", "The lines are at their harmonic, transverse frequencies. Stability away from Γ wasn't calculated. Intensities are areas, averaged over directions and for a mole of the formula as it's written. A relative one has the largest as 100, and is null where symmetry forbids the line. Only the main shares of the kinetic energy are given.", "The remaining notes are on the crystal's structure and ground state.", "r²SCAN+rVV10 can choose the wrong magnetic order, or give one to a crystal that really has none."], "caution": "The crystal's structure or ground state is in some doubt; see the notes after the results.", "values": {"infrared_active_lines": 39, "strongest_line_cm-1": 418, "its_intensity_km_per_mol": 527, "total_intensity_km_per_mol": 2462, "highest_polar_longitudinal_frequency_cm-1": 489, "lines": [{"frequency_cm-1": 46, "symmetry": "Au", "relative_intensity": 0, "raman_active": false, "kinetic_energy": "Ba 73%, S 18%"}, {"frequency_cm-1": 48, "symmetry": "Ag", "relative_intensity": null, "raman_active": true, "kinetic_energy": "Ba 72%, S 18%"}, {"frequency_cm-1": 57, "symmetry": "Ag", "relative_intensity": null, "raman_active": true, "kinetic_energy": "Ba 81%"}, {"frequency_cm-1": 58, "symmetry": "Au", "relative_intensity": 0, "raman_active": false, "kinetic_energy": "Ba 76%, S 17%"}, {"frequency_cm-1": 59, "symmetry": "Ag", "relative_intensity": null, "raman_active": true, "kinetic_energy": "Ba 77%, S 16%"}, {"frequency_cm-1": 65, "symmetry": "Au", "relative_intensity": 0, "raman_active": false, "kinetic_energy": "Ba 97%"}, {"frequency_cm-1": 65, "symmetry": "Au", "relative_intensity": 0, "raman_active": false, "kinetic_energy": "Ba 83%, S 16%"}, {"frequency_cm-1": 66, "symmetry": "Ag", "relative_intensity": null, "raman_active": true, "kinetic_energy": "Ba 82%"}, {"frequency_cm-1": 68, "symmetry": "Ag", "relative_intensity": null, "raman_active": true, "kinetic_energy": "Ba 83%"}, {"frequency_cm-1": 69, "symmetry": "Ag", "relative_intensity": null, "raman_active": true, "kinetic_energy": "Ba 83%"}, {"frequency_cm-1": 70, "symmetry": "Au", "relative_intensity": 1, "raman_active": false, "kinetic_energy": "Ba 85%"}, {"frequency_cm-1": 72, "symmetry": "Ag", "relative_intensity": null, "raman_active": true, "kinetic_energy": "Ba 87%"}, {"frequency_cm-1": 73, "symmetry": "Au", "relative_intensity": 3, "raman_active": false, "kinetic_energy": "Ba 92%"}, {"frequency_cm-1": 75, "symmetry": "Ag", "relative_intensity": null, "raman_active": true, "kinetic_energy": "Ba 67%, S 21%"}, {"frequency_cm-1": 79, "symmetry": "Ag", "relative_intensity": null, "raman_active": true, "kinetic_energy": "Ba 80%"}, {"frequency_cm-1": 80, "symmetry": "Au", "relative_intensity": 28, "raman_active": false, "kinetic_energy": "S 63%, Ba 28%"}, {"frequency_cm-1": 81, "symmetry": "Ag", "relative_intensity": null, "raman_active": true, "kinetic_energy": "Ba 94%"}, {"frequency_cm-1": 82, "symmetry": "Au", "relative_intensity": 0, "raman_active": false, "kinetic_energy": "Ba 81%"}, {"frequency_cm-1": 92, "symmetry": "Ag", "relative_intensity": null, "raman_active": true, "kinetic_energy": "Ba 89%"}, {"frequency_cm-1": 97, "symmetry": "Au", "relative_intensity": 0, "raman_active": false, "kinetic_energy": "Ba 60%, S 34%"}, {"frequency_cm-1": 97, "symmetry": "Ag", "relative_intensity": null, "raman_active": true, "kinetic_energy": "Ba 64%, S 31%"}, {"frequency_cm-1": 103, "symmetry": "Ag", "relative_intensity": null, "raman_active": true, "kinetic_energy": "S 47%, Ba 36%, V 16%"}, {"frequency_cm-1": 105, "symmetry": "Au", "relative_intensity": 1, "raman_active": false, "kinetic_energy": "Ba 54%, S 36%"}, {"frequency_cm-1": 105, "symmetry": "Ag", "relative_intensity": null, "raman_active": true, "kinetic_energy": "S 51%, Ba 31%, V 18%"}, {"frequency_cm-1": 106, "symmetry": "Au", "relative_intensity": 10, "raman_active": false, "kinetic_energy": "Ba 87%"}, {"frequency_cm-1": 113, "symmetry": "Ag", "relative_intensity": null, "raman_active": true, "kinetic_energy": "S 78%, Ba 15%", "motion": "turns VS₄ groups"}, {"frequency_cm-1": 114, "symmetry": "Au", "relative_intensity": 0, "raman_active": false, "kinetic_energy": "S 95%", "motion": "turns VS₄ groups"}, {"frequency_cm-1": 117, "symmetry": "Ag", "relative_intensity": null, "raman_active": true, "kinetic_energy": "S 77%"}, {"frequency_cm-1": 118, "symmetry": "Au", "relative_intensity": 1, "raman_active": false, "kinetic_energy": "S 77%, Ba 17%"}, {"frequency_cm-1": 120, "symmetry": "Ag", "relative_intensity": null, "raman_active": true, "kinetic_energy": "S 66%, V 17%, Ba 17%"}, {"frequency_cm-1": 121, "symmetry": "Au", "relative_intensity": 3, "raman_active": false, "kinetic_energy": "S 53%, V 28%, Ba 20%", "motion": "shifts VS₄ groups"}, {"frequency_cm-1": 126, "symmetry": "Ag", "relative_intensity": null, "raman_active": true, "kinetic_energy": "S 46%, V 31%, Ba 23%", "motion": "shifts VS₄ groups"}, {"frequency_cm-1": 129, "symmetry": "Au", "relative_intensity": 34, "raman_active": false, "kinetic_energy": "S 53%, Ba 32%"}, {"frequency_cm-1": 130, "symmetry": "Ag", "relative_intensity": null, "raman_active": true, "kinetic_energy": "S 50%, V 25%, Ba 25%", "motion": "shifts VS₄ groups"}, {"frequency_cm-1": 131, "symmetry": "Au", "relative_intensity": 18, "raman_active": false, "kinetic_energy": "S 44%, Ba 28%, V 27%"}, {"frequency_cm-1": 133, "symmetry": "Au", "relative_intensity": 5, "raman_active": false, "kinetic_energy": "S 48%, Ba 32%, V 20%", "motion": "shifts VS₄ groups"}, {"frequency_cm-1": 135, "symmetry": "Au", "relative_intensity": 6, "raman_active": false, "kinetic_energy": "S 71%, V 16%"}, {"frequency_cm-1": 136, "symmetry": "Ag", "relative_intensity": null, "raman_active": true, "kinetic_energy": "S 48%, V 27%, Ba 25%", "motion": "shifts VS₄ groups"}, {"frequency_cm-1": 136, "symmetry": "Ag", "relative_intensity": null, "raman_active": true, "kinetic_energy": "S 91%", "motion": "turns VS₄ groups"}, {"frequency_cm-1": 138, "symmetry": "Au", "relative_intensity": 17, "raman_active": false, "kinetic_energy": "S 78%"}, {"frequency_cm-1": 142, "symmetry": "Ag", "relative_intensity": null, "raman_active": true, "kinetic_energy": "S 98%", "motion": "turns VS₄ groups"}, {"frequency_cm-1": 145, "symmetry": "Au", "relative_intensity": 1, "raman_active": false, "kinetic_energy": "S 88%", "motion": "turns VS₄ groups"}, {"frequency_cm-1": 146, "symmetry": "Ag", "relative_intensity": null, "raman_active": true, "kinetic_energy": "S 89%", "motion": "turns VS₄ groups"}, {"frequency_cm-1": 156, "symmetry": "Au", "relative_intensity": 12, "raman_active": false, "kinetic_energy": "S 85%", "motion": "bends VS₄ groups"}, {"frequency_cm-1": 160, "symmetry": "Ag", "relative_intensity": null, "raman_active": true, "kinetic_energy": "S 78%, V 18%", "motion": "bends VS₄ groups"}, {"frequency_cm-1": 163, "symmetry": "Au", "relative_intensity": 4, "raman_active": false, "kinetic_energy": "S 71%, V 23%"}, {"frequency_cm-1": 165, "symmetry": "Ag", "relative_intensity": null, "raman_active": true, "kinetic_energy": "S 85%"}, {"frequency_cm-1": 167, "symmetry": "Au", "relative_intensity": 2, "raman_active": false, "kinetic_energy": "S 92%"}, {"frequency_cm-1": 174, "symmetry": "Au", "relative_intensity": 11, "raman_active": false, "kinetic_energy": "S 87%", "motion": "bends VS₄ groups"}, {"frequency_cm-1": 175, "symmetry": "Ag", "relative_intensity": null, "raman_active": true, "kinetic_energy": "S 83%", "motion": "bends VS₄ groups"}, {"frequency_cm-1": 175, "symmetry": "Ag", "relative_intensity": null, "raman_active": true, "kinetic_energy": "S 88%", "motion": "bends VS₄ groups"}, {"frequency_cm-1": 180, "symmetry": "Au", "relative_intensity": 4, "raman_active": false, "kinetic_energy": "S 94%", "motion": "bends VS₄ groups"}, {"frequency_cm-1": 187, "symmetry": "Ag", "relative_intensity": null, "raman_active": true, "kinetic_energy": "S 94%", "motion": "bends VS₄ groups"}, {"frequency_cm-1": 188, "symmetry": "Ag", "relative_intensity": null, "raman_active": true, "kinetic_energy": "S 89%", "motion": "bends VS₄ groups"}, {"frequency_cm-1": 190, "symmetry": "Au", "relative_intensity": 2, "raman_active": false, "kinetic_energy": "S 88%", "motion": "bends VS₄ groups"}, {"frequency_cm-1": 195, "symmetry": "Au", "relative_intensity": 5, "raman_active": false, "kinetic_energy": "S 92%", "motion": "bends VS₄ groups"}, {"frequency_cm-1": 196, "symmetry": "Au", "relative_intensity": 3, "raman_active": false, "kinetic_energy": "S 87%", "motion": "bends VS₄ groups"}, {"frequency_cm-1": 197, "symmetry": "Ag", "relative_intensity": null, "raman_active": true, "kinetic_energy": "S 96%", "motion": "bends VS₄ groups"}, {"frequency_cm-1": 201, "symmetry": "Ag", "relative_intensity": null, "raman_active": true, "kinetic_energy": "S 87%", "motion": "bends VS₄ groups"}, {"frequency_cm-1": 201, "symmetry": "Au", "relative_intensity": 0, "raman_active": false, "kinetic_energy": "S 88%", "motion": "bends VS₄ groups"}, {"frequency_cm-1": 211, "symmetry": "Ag", "relative_intensity": null, "raman_active": true, "kinetic_energy": "S 90%", "motion": "bends VS₄ groups"}, {"frequency_cm-1": 214, "symmetry": "Au", "relative_intensity": 3, "raman_active": false, "kinetic_energy": "S 90%", "motion": "bends VS₄ groups"}, {"frequency_cm-1": 215, "symmetry": "Ag", "relative_intensity": null, "raman_active": true, "kinetic_energy": "S 92%", "motion": "bends VS₄ groups"}, {"frequency_cm-1": 233, "symmetry": "Ag", "relative_intensity": null, "raman_active": true, "kinetic_energy": "S 89%", "motion": "bends VS₄ groups"}, {"frequency_cm-1": 240, "symmetry": "Au", "relative_intensity": 9, "raman_active": false, "kinetic_energy": "S 89%", "motion": "bends VS₄ groups"}, {"frequency_cm-1": 373, "symmetry": "Au", "relative_intensity": 1, "raman_active": false, "kinetic_energy": "S 97%", "motion": "stretches V–S"}, {"frequency_cm-1": 373, "symmetry": "Ag", "relative_intensity": null, "raman_active": true, "kinetic_energy": "S 97%", "motion": "stretches V–S"}, {"frequency_cm-1": 380, "symmetry": "Au", "relative_intensity": 16, "raman_active": false, "kinetic_energy": "S 97%", "motion": "stretches V–S symmetrically"}, {"frequency_cm-1": 381, "symmetry": "Ag", "relative_intensity": null, "raman_active": true, "kinetic_energy": "S 94%", "motion": "stretches V–S"}, {"frequency_cm-1": 415, "symmetry": "Au", "relative_intensity": 20, "raman_active": false, "kinetic_energy": "S 55%, V 44%", "motion": "stretches V–S antisymmetrically"}, {"frequency_cm-1": 418, "symmetry": "Au", "relative_intensity": 100, "raman_active": false, "kinetic_energy": "S 54%, V 45%", "motion": "stretches V–S antisymmetrically"}, {"frequency_cm-1": 418, "symmetry": "Ag", "relative_intensity": null, "raman_active": true, "kinetic_energy": "S 56%, V 44%", "motion": "stretches V–S antisymmetrically"}, {"frequency_cm-1": 421, "symmetry": "Ag", "relative_intensity": null, "raman_active": true, "kinetic_energy": "S 53%, V 47%", "motion": "stretches V–S antisymmetrically"}, {"frequency_cm-1": 432, "symmetry": "Ag", "relative_intensity": null, "raman_active": true, "kinetic_energy": "S 57%, V 43%", "motion": "stretches V–S antisymmetrically"}, {"frequency_cm-1": 433, "symmetry": "Au", "relative_intensity": 46, "raman_active": false, "kinetic_energy": "S 55%, V 44%", "motion": "stretches V–S antisymmetrically"}, {"frequency_cm-1": 437, "symmetry": "Au", "relative_intensity": 53, "raman_active": false, "kinetic_energy": "S 54%, V 46%", "motion": "stretches V–S antisymmetrically"}, {"frequency_cm-1": 450, "symmetry": "Ag", "relative_intensity": null, "raman_active": true, "kinetic_energy": "S 56%, V 44%", "motion": "stretches V–S antisymmetrically"}, {"frequency_cm-1": 460, "symmetry": "Ag", "relative_intensity": null, "raman_active": true, "kinetic_energy": "S 51%, V 49%", "motion": "stretches V–S antisymmetrically"}, {"frequency_cm-1": 469, "symmetry": "Ag", "relative_intensity": null, "raman_active": true, "kinetic_energy": "V 51%, S 49%", "motion": "stretches V–S antisymmetrically"}, {"frequency_cm-1": 472, "symmetry": "Au", "relative_intensity": 11, "raman_active": false, "kinetic_energy": "S 52%, V 48%", "motion": "stretches V–S antisymmetrically"}, {"frequency_cm-1": 474, "symmetry": "Au", "relative_intensity": 34, "raman_active": false, "kinetic_energy": "S 51%, V 49%", "motion": "stretches V–S antisymmetrically"}]}, "structure": {"cell": {"a": 6.695, "b": 6.661, "c": 8.994, "beta": 109.62}, "sites": [["Ba", "2e", 0.194, 0.25, 0.4167], ["Ba", "2e", 0.2929, 0.25, 0.9631], ["V", "2e", 0.704, 0.25, 0.7858], ["S", "2e", 0.858, 0.25, 0.0465], ["S", "2e", 0.9176, 0.25, 0.6438], ["S", "4f", 0.4866, 0.5044, 0.7211]], "relaxed_in": "r²SCAN+rVV10", "starting_structure": "a calculated one from the Alexandria database"}, "ground_state": {"method": "r²SCAN+rVV10", "program": "dft", "energy_above_hull_meV_per_atom": 17, "magnetic_order": "ferromagnetic", "kind_of_order_is_decided_in_this_method": false}, "notes_on_the_results": {"notes": ["In r²SCAN+rVV10 the gap is under 0.3 eV, so the crystal was relaxed again in r²SCAN+U+rVV10, with a U of 1 eV on V. These results are for that crystal, and the structure that is given is the one from which it began. The new cell is 0.5% larger, with the space group P-1, and its gap on the k-mesh is 0.65 eV. Any axes, sites and symmetries in these results are that group's. In our tests HSE06's electronic permittivity was 5% below the measured one in MnO, and 7 to 25% below PBEsol+U's in four oxides.", "The Born charges, as means over directions and each element's atoms, are 2.65 for Ba, 2.76 for V and −2.01 for S. A line's dipole needn't follow from the mean Born charges, since their principal values run from 1.86 to 3.57 for Ba, from 1.70 to 3.66 for V and from −3.65 to −1.36 for S.", "In r²SCAN+U+rVV10 the crystal relaxed again into space group P-1. So the given structure's own values may differ.", "The remaining notes are on the crystal's structure and ground state.", "The magnetic order is undecided, since an order that lay near or below parallel spins in rougher runs has no final run on this structure.", "A distortion to a lower symmetry strains the crystal by up to 0.3% and shifts atoms by up to 0.02 Å, which is averaged out in the structure that is given.", "Calculated moments can open a gap as narrow as this crystal's in one that is really a metal, as r²SCAN's do in TaSe₂, though a real gap may also be wider."]}, "run_times": {"this_property": ["r²SCAN+U+rVV10 single point, 5 runs (28 atoms, spin-polarised): from 19 s (12 k-points) to 64 s (64 k-points) on 16 vCPUs (AMD EPYC), summing to 2.5 min.", "r²SCAN+U+rVV10 search for the lowest filling of the orbitals, 2 runs (28 atoms, 4 k-points, spin-polarised, light settings): 6.2 to 15 min each on 4 vCPUs (AMD EPYC).", "r²SCAN+U+rVV10 relaxation, 3 runs (28 atoms, spin-polarised): from 48 s (36 k-points, 2 steps) to 1.7 min (36 k-points, 6 steps) on 16 vCPUs (AMD EPYC), summing to 3.8 min.", "r²SCAN+U+rVV10 single point with band energies, 2 runs (28 atoms, 64 k-points, spin-polarised): 90 s (bands at 59 k-points) and 2.1 min (bands at 117 k-points) on 16 vCPUs (AMD EPYC).", "r²SCAN+U+rVV10 finite-difference Γ-point phonons with their ground state (28 atoms, 64 k-points, spin-polarised): 96 min on 16 vCPUs (AMD EPYC).", "r²SCAN+U+rVV10 single point with Berry-phase polarisation, 85 runs (28 atoms, 96 k-points, spin-polarised): 85 s to 3.1 min each on 16 vCPUs (AMD EPYC), summing to 3.7 h.", "HSE06 single point (28 atoms, 12 k-points, spin-polarised): 60 min on 16 vCPUs (AMD EPYC).", "HSE06 DFPT permittivity and Born charges with their ground state (28 atoms, 12 k-points, further k-points of its own for the field's response, spin-polarised): 29 min on 32 vCPUs (AMD EPYC).", "Together these used 120 vCPU-hours."]}}